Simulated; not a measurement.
{"formula": "SnGeO3", "space_group": "R-3", "property": "elastic stiffness", "method": {"name": "r²SCAN, from the stresses under small strains with the atoms relaxed, at 0 K", "program": "dft", "known_error": "In our tests of r²SCAN on semiconductors and insulators without moments, the bulk modulus was typically 6% from the measured one (167 crystals), and the shear modulus 4%, mostly too high (57)."}, "notes": ["The values leave out spin–orbit coupling.", "The remaining notes are on the crystal's structure and ground state.", "The gap in r²SCAN is typically 20 to 30% too narrow, by our tests."], "caution": "Some of these results are doubtful; see the notes after them.", "structure": {"cell": {"a": 15.534, "c": 7.192}, "sites": [["Sn", "18f", 0.0308, 0.2475, 0.4791], ["Ge", "18f", 0.0372, 0.2202, 0.9798], ["O", "18f", 0.0056, 0.7443, 0.215], ["O", "18f", 0.0161, 0.4462, 0.8039], ["O", "18f", 0.0621, 0.8794, 0.9003]], "relaxed_in": "r²SCAN", "starting_structure": "a calculated one from the Alexandria database"}, "values": {"bulk_modulus_GPa": null, "shear_modulus_GPa": null, "young_modulus_GPa": null, "poisson_ratio": null, "elastically_stable": null, "elastic_constants_GPa": null, "density_g_per_cm3": 4.76}, "ground_state": {"method": "r²SCAN", "program": "dft", "energy_above_hull_meV_per_atom": 62, "magnetic_order": "none"}, "notes_on_the_results": {"notes": ["A strain of about 1% moves atoms by up to 0.18 Å, too far for the stresses to be taken as linear in it, so there are no reliable elastic constants. The crystal is very soft along that motion, or unstable. Atoms of the site O2, counting that element's sites in the structure's order, move furthest, one of them roughly along [102], under the strain ε₃ = +1%, ε₄ = −0.8%, ε₅ = −1.3% (x along a and y in the plane of a and b).", "A linear fit to the stresses all the same gives, in GPa, C₁₁ = 11.6, C₁₂ = 66.9, C₁₃ = 8.0, C₃₃ = 94.6, C₄₄ = 4.8, C₁₄ = 26.4, C₁₅ = 11.0 (atoms relaxed under strains of about 1%, x along a and y in the plane of a and b). By those the crystal would be mechanically unstable, but such a fit can't show that it is. These numbers may be far off, and don't count as results.", "The remaining notes are on the crystal's structure and ground state.", "Another structure of this formula, one from OQMD in space group R-3 too but with its atoms arranged differently, lies 61 meV per atom below the crystal."]}, "run_times": {"this_property": ["r²SCAN relaxation in a fixed cell for the elastic constants, 4 runs (30 atoms, 54 k-points): from 69 s to 75 s (both of those: 7 steps) on 16 vCPUs (AMD EPYC), summing to 4.8 min."]}}